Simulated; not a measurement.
{"defect": "interstitial O", "place": "0.3 Å into the amorphous InGa₃Zn₂O₈ from interface 1, amorphous InGa₃Zn₂O₈ under amorphous HfO₂", "stack": "amorphous HfO₂ on amorphous InGa₃Zn₂O₈", "series": ["interstitial O in a stack of amorphous HfO₂ on amorphous InGa₃Zn₂O₈, by its depth at interface 1, amorphous InGa₃Zn₂O₈ under amorphous HfO₂"], "model": "The clean cell has 260 atoms and is 11.0 × 11.0 Å in the plane. It repeats 14 Å of amorphous InGa₃Zn₂O₈ and 12 Å of amorphous HfO₂, with no vacuum. The periodic stack has 14 Å of amorphous InGa₃Zn₂O₈ and 12 Å of amorphous HfO₂, with two abrupt interfaces and no hydrogen. Both glasses were melted and quenched together, with walls to keep their cations from mixing, on the learned potential NEP89, and then annealed on the learned potential PET-MAD, while a restraint kept the layers from polarising along the normal. This one was chosen from 8 that r²SCAN relaxed, by their energies, gaps, built-in fields and odd coordinations. It was quenched as InGaZnO₄, and Ga then replaced half of the In, evenly in depth and on the sites with fewer neighbours. r²SCAN aged it by keeping whichever of 601 local disturbances lowered it, and relaxed its atoms and its period at a fixed area. The glass rearranged on that replacement, with atoms moving by up to 2.3 Å, so a site may have other neighbours than in the InGaZnO₄ stack. It is one model of many possible local structures.", "method": "Plane-wave PAW DFT in our DFT code, with waves that fade out about a cutoff of 510 eV and end at 561, the one k-point (¼, ¼, ¼) and 0.01 eV of Gaussian smearing. The meta-GGA r²SCAN and the screened hybrid HSE06 each relaxed all the atoms, at a fixed lattice. The learned potential PET-MAD, which knows no charge, relaxed 80 starts near this site and proposed 32 forms. Rough neutral single points, and then the relaxed states' orbitals, suggested which charges could be stable with the Fermi level between about 0.0 and 4.5 eV on HSE06's scale below. No charge past ±4 was tried, nor past ±2 in a cell that differs from the clean one only by an O atom or an added H. r²SCAN relaxed the likeliest forms, and some that were built by rule, with the charge +2, +1, 0, −1 or −2. In each charge that it held, it also relaxed any new form among the lowest two that another learned potential found from those forms and 32 or more distortions. That search had two rounds, whose starts and forms are counted together, repeats included. The second had more and other distortions, and handed up to twice as many forms to r²SCAN. HSE06 relaxed the lowest of them and further starts, with the charge +2, +1, 0, −1 or −2. Each charge's lowest state was then solved again, in every functional, with a free spin and a search for lower electronic states. A charge counts only if it stays at the defect. Its periodic images are removed by this study's own solution of Komsa and Pasquarello's model, with a Gaussian charge and a fitted dipole between layers of calculated permittivity, lined up at the far atoms. As a check, HSE06 relaxed each state again in a cell of twice the area, without that search. A layer's band edges are calculated apart, in the same functional on a k-mesh, and lined up by the potential at its inner atoms. They are the bulk material's, and lack a thin layer's confinement, though a monolayer's are those of the lone sheet. A crystal's have r²SCAN's shift from spin–orbit coupling, which nothing else has, and a glass's lie in the tails of its bands. No energy has vibrations or temperature.", "known_errors": "Against 10 measured levels of dangling bonds at Si and SiC under SiO₂, HSE06 was 0.58 eV off on average (28% of the gap). That failed our check, as it did no better between like cases than predicting no change. On Si its +1/0 levels were on average 0.31 eV too low (28%), and its 0/−1 levels 0.13 eV too high (12%). On SiC those of a C adatom over a second-layer C, which may not be the measured centre, were 2.01 eV too high (62%). Against 46 measured levels of main-group defects in bulk crystals, placed in the middle of such stacks' channels, HSE06 gave a value for 43, and was 0.13 eV off on average (7% of the gap). That missed our marks, but beat predicting no change between like cases. Against 24 measured levels of transition metals placed likewise, HSE06 was 0.18 eV off on average (13% of the gap). That passed our check. Against 9 measured levels in insulators, which are less surely assigned, HSE06 gave a value for 7, and was 0.54 eV off on average (8% of the insulator's calculated gap), mostly too low. That missed our marks, but beat predicting no change between like cases. Against 36 measured valence offsets at insulators, HSE06 was 0.73 eV off on average (36% of their size), mostly too low. That missed our marks, but beat predicting no change between like cases. HSE06's isotropic hyperfine couplings were a median of 22% from 9 measured ones. That missed our marks, but beat predicting no change between like cases. A 4×4 k-mesh moved r²SCAN's formation energies of seven defects by up to 0.03 eV (about 1%) in a stack on Si that is 12 Å wide, and a Si vacancy's by 0.18 eV (about 5%) in one of 11 Å. The search for forms had one round unless the method says two, and it can miss a lower one, above all in a glass. After one round, a harder search put some charge over 0.1 eV lower in r²SCAN in 18 of 70 random defects, by 0.55 eV on average (19% of those formation energies) and up to 1.3. After two, a third round did so in 8 of 50 others, by 0.47 eV on average (23% of those formation energies) and up to 1.0. A state with fewer than two unpaired electrons had our DFT code's light search for lower electronic states, and its standard one lowered none of 180 such states. In 139 defects, VASP's r²SCAN levels on the same structures differed by 0.02 eV on average (0.8% of the first layer's HSE06 gap).", "notes": ["In HSE06 these atoms have left their sites in the clean stack, by up to 1.7 Å: in charge −1 and −2, Zn51 and O196. The energies and levels of such a charge include that rearrangement.", "In HSE06's charge −1 and −2 the stack has rebonded well beyond the defect, and an atom over 5 Å away has moved by over 1 Å. Its energy and levels include that rearrangement.", "In a cell of twice the area, charge +1 relaxed to other bonds, which is part of its change there.", "A level within about 1 eV of an edge of amorphous InGa₃Zn₂O₈ may be that of a carrier which the glass traps by itself, beside the defect.", "In HSE06 the valence band of amorphous HfO₂ reaches into the gap of amorphous InGa₃Zn₂O₈, to 0.55 eV, so a level or a Fermi level under that lies in that band.", "In the cell of twice the area, the stack rearranged far from the defect in charge −1 and −2, so that gives no check."], "conventions": "Edges, levels and orbitals count from each functional's own valence edge of amorphous InGa₃Zn₂O₈, where that layer comes nearest to the defect. A formation energy has the Fermi level there, and exchanges atoms with O₂ molecules. Atoms keep their numbers in the clean stack. The near atoms' places count from the defect's centre, with z across the layers. Each is at its periodic image nearest that, so a bond may cross the cell's edge. An IAO charge is an atom's charge in our DFT code's intrinsic atomic orbitals. A distortion includes any shift of whole layers against each other, which so small a cell can exaggerate.", "band_edges_eV": {"HSE06": {"amorphous InGa₃Zn₂O₈": {"valence": 0.0, "conduction": 2.86}, "amorphous HfO₂": {"valence": 0.55, "conduction": 6.11}}, "HISS": {"amorphous InGa₃Zn₂O₈": {"valence": 0.0, "conduction": 3.81}, "amorphous HfO₂": {"valence": 0.59, "conduction": 6.94}}, "TASK": {"amorphous InGa₃Zn₂O₈": {"valence": 0.0, "conduction": 2.71}, "amorphous HfO₂": {"valence": 0.42, "conduction": 5.73}}, "r²SCAN": {"amorphous InGa₃Zn₂O₈": {"valence": 0.0, "conduction": 1.71}, "amorphous HfO₂": {"valence": 0.44, "conduction": 4.89}}}, "lowest held charges as the Fermi level rises through the gap of amorphous InGa₃Zn₂O₈": {"HSE06": ["+1", "0", "−2"], "HISS": ["+1", "0", "−2"], "TASK": ["+1", "0", "−2"], "r²SCAN": ["+1", "0", "−2"]}, "charge_transition_levels": [{"charges": "+1/0", "eV": {"HSE06": 1.77, "HISS": 2.28, "TASK": 0.87, "r²SCAN": 0.84}, "against amorphous InGa₃Zn₂O₈": {"in the gap": ["HSE06", "HISS", "TASK", "r²SCAN"]}, "in_HSE06": {"both_charges_can_be_the_lowest": true, "mass_weighted_distortion_angstrom_root_u": 7.6, "note": "The two charges differ in their bonds, so the distortion and any relaxation energy include that rebonding, which may have a barrier.", "from the edges of amorphous InGa₃Zn₂O₈, eV": {"over_valence": 1.77, "under_conduction": 1.09}, "from the edges of amorphous HfO₂, eV": {"over_valence": 1.22, "under_conduction": 4.34}, "at the fixed atoms of charge +1": {"vertical_level_eV": 3.56, "relaxation_energy_eV": 1.8}, "eV in a cell of twice the area": 1.94}}, {"charges": "0/−1", "eV": {"HSE06": 2.34, "HISS": 2.6, "TASK": 1.67, "r²SCAN": 1.46}, "against amorphous InGa₃Zn₂O₈": {"in the gap": ["HSE06", "HISS", "TASK", "r²SCAN"]}, "in_HSE06": {"both_charges_can_be_the_lowest": false, "note": "The two charges differ in their bonds, so the distortion and any relaxation energy include that rebonding, which may have a barrier.", "from the edges of amorphous InGa₃Zn₂O₈, eV": {"over_valence": 2.34, "under_conduction": 0.52}, "from the edges of amorphous HfO₂, eV": {"over_valence": 1.79, "under_conduction": 3.77}}}, {"charges": "0/−2", "eV": {"HSE06": 1.94, "HISS": 2.33, "TASK": 1.17, "r²SCAN": 1.11}, "against amorphous InGa₃Zn₂O₈": {"in the gap": ["HSE06", "HISS", "TASK", "r²SCAN"]}, "in_HSE06": {"both_charges_can_be_the_lowest": true, "note": "The two charges differ in their bonds, so the distortion and any relaxation energy include that rebonding, which may have a barrier.", "from the edges of amorphous InGa₃Zn₂O₈, eV": {"over_valence": 1.94, "under_conduction": 0.92}, "from the edges of amorphous HfO₂, eV": {"over_valence": 1.38, "under_conduction": 4.17}}}, {"charges": "−1/−2", "eV": {"HSE06": 1.53, "HISS": 2.06, "TASK": 0.67, "r²SCAN": 0.77}, "against amorphous InGa₃Zn₂O₈": {"in the gap": ["HSE06", "HISS", "TASK", "r²SCAN"]}, "in_HSE06": {"both_charges_can_be_the_lowest": false, "mass_weighted_distortion_angstrom_root_u": 9.5, "that without the shift of the whole amorphous InGa₃Zn₂O₈ against the rest": 8.6, "note": "The two charges differ in their bonds, so the distortion and any relaxation energy include that rebonding, which may have a barrier.", "from the edges of amorphous InGa₃Zn₂O₈, eV": {"over_valence": 1.53, "under_conduction": 1.33}, "from the edges of amorphous HfO₂, eV": {"over_valence": 0.98, "under_conduction": 4.57}, "at the fixed atoms of charge −1": {"vertical_level_eV": 3.39, "relaxation_energy_eV": 1.86}}}], "U = E(q+1) + E(q−1) − 2E(q), in eV, by q": {"0": {"HSE06": 0.57, "HISS": 0.32, "TASK": 0.79, "r²SCAN": 0.61}, "−1": {"HSE06": -0.81, "HISS": -0.54, "TASK": -0.99, "r²SCAN": -0.68}}, "charge_states": [{"charge": "+1", "formation_energy_eV": {"HSE06": -1.02, "HISS": -1.48, "r²SCAN": -0.36}, "in_HSE06": {"net_spin_moment_mu_B": 1, "atoms": [{"atom": "O261", "bonds_angstrom": {"O237": 1.295, "Zn60": 2.169, "Zn57": 2.243}, "bond_angles_degrees": [107.4, 111.3, 140.3], "iao_charge": -0.32}, {"atom": "O237", "bonds_angstrom": {"O261": 1.295, "Hf144": 2.228}, "bond_angles_degrees": [126.2], "iao_charge": -0.22, "iao_charge_in_the_clean_stack": -0.95}, {"atom": "Ga2", "bonds_angstrom": {"O90": 1.843, "O78": 1.86, "O212": 1.873, "O249": 1.908}, "bond_angles_degrees": [93.1, 95.4, 99.4, 103.8, 116.9, 141.4], "iao_charge": 1.07, "iao_charge_in_the_clean_stack": 1.06}, {"atom": "O195", "bonds_angstrom": {"Ga15": 1.94, "Hf143": 2.127, "Hf144": 2.236}, "bond_angles_degrees": [97.6, 101.4, 115.7], "iao_charge": -0.8, "iao_charge_in_the_clean_stack": -0.8}, {"atom": "Ga15", "bonds_angstrom": {"O218": 1.901, "O195": 1.94, "O82": 2.019, "O182": 2.023, "O76": 2.038}, "iao_charge": 1.02, "iao_charge_in_the_clean_stack": 1.03}, {"atom": "Zn42", "bonds_angstrom": {"O235": 1.824, "O260": 1.927, "O249": 1.97}, "bond_angles_degrees": [88.8, 130.0, 141.0], "iao_charge": 1.52, "iao_charge_in_the_clean_stack": 1.52}, {"atom": "O112", "bonds_angstrom": {"Ga12": 1.882, "Ga8": 1.922, "Ga20": 2.01}, "bond_angles_degrees": [105.0, 112.0, 129.9], "iao_charge": -0.8, "iao_charge_in_the_clean_stack": -0.83}, {"atom": "Zn57", "bonds_angstrom": {"O73": 1.938, "O85": 1.951, "O117": 2.039, "O261": 2.243}, "bond_angles_degrees": [78.3, 91.0, 100.2, 106.7, 121.7, 151.0], "iao_charge": 1.53, "iao_charge_in_the_clean_stack": 1.52}], "new_bonds_angstrom": {"Ga15–O76": 2.04, "Zn57–O117": 2.04, "Zn57–O261": 2.24, "Zn60–O261": 2.17, "O73–Hf164": 2.6, "Hf178–O242": 2.43, "O237–O261": 1.29}, "broken_bonds_angstrom": {"Ga2–O195": 2.74, "Ga15–O237": 2.5, "Zn42–O112": 2.58, "Zn57–O237": 2.91}, "largest_move_of_a_host_atom_angstrom": {"within 5 Å": 0.86, "beyond": 0.85}, "hirshfeld_spins": {"O261": 0.48, "O237": 0.43}, "hyperfine_couplings_MHz": [{"atom": "O261", "isotope": "O-17", "isotropic": -49.9, "principal_values": [-232.8, 39.0, 44.1]}, {"atom": "O237", "isotope": "O-17", "isotropic": -45.5, "principal_values": [-206.9, 33.3, 37.2]}, {"atom": "O85", "isotope": "O-17", "isotropic": -7.3, "principal_values": [-14.9, -3.4, -3.4]}, {"atom": "O212", "isotope": "O-17", "isotropic": -4.2, "principal_values": [-7.9, -2.4, -2.3]}], "localised_orbitals": [{"eV": 3.0, "spin": "down", "filling": 0.0, "share_on_the_near_atoms": 0.93, "largest_shares": {"O261": 0.45, "O237": 0.4}}], "included_correction_for_periodic_images_eV": 0.05, "near_atoms_angstrom": {"O261": [0.21, -0.07, 0.41], "O237": [0.99, -0.85, -0.25], "Zn60": [0.72, 2.01, 0.1], "Zn57": [-1.45, -1.33, 1.25], "O85": [-2.42, -0.16, 0.03], "Ga21": [-1.84, 0.46, -1.59], "O82": [1.68, 1.26, -1.6], "O72": [-0.8, 2.46, 1.37], "O227": [-1.58, -1.5, -2.11], "O193": [0.5, -2.34, 2.07], "O213": [-2.02, 2.34, -1.1], "O197": [-0.78, 0.96, -3.11], "Hf144": [1.72, -2.85, 0.41], "Ga15": [3.18, -0.01, -1.12], "O182": [3.29, 0.4, 0.86], "Ga20": [1.08, 0.33, -3.29], "O190": [1.2, -0.14, 3.33], "O73": [-1.94, -0.54, 2.95], "Ga12": [-0.15, -2.44, -2.69], "O212": [1.4, -2.87, -1.75], "O195": [3.51, -1.79, -0.41], "O218": [2.81, -0.58, -2.9], "O117": [-2.2, -3.13, 1.83], "O112": [0.47, -1.4, -4.13], "Hf143": [4.43, -1.32, 1.45], "O76": [5.03, 0.83, -1.21], "Ga2": [3.0, -3.63, -2.36], "Ga8": [-0.55, -1.7, -5.73], "O249": [3.68, -3.0, -4.03], "O90": [2.18, -5.23, -2.8], "Zn42": [2.36, -2.57, -5.43], "O78": [4.63, -4.28, -1.74], "O260": [3.37, -0.98, -5.83], "O235": [0.79, -3.18, -6.13]}}, "change of HSE06's formation energy in a cell of twice the area, eV": -0.05, "higher_forms_without_the_electronic_search": {"r²SCAN": [{"eV_higher": 1.11, "net_spin_moment_mu_B": 1, "new_bonds_angstrom": {"O64–Hf173": 2.17, "O89–Hf174": 2.39, "O136–Hf147": 2.75, "O227–O261": 1.38}, "broken_bonds_angstrom": {"Ga21–O227": 2.52, "O64–Hf180": 2.92, "O89–Hf173": 2.84, "O109–Hf147": 3.17}}]}}, {"charge": "0", "formation_energy_eV": {"HSE06": 0.75, "HISS": 0.81, "r²SCAN": 0.48}, "in_HSE06": {"net_spin_moment_mu_B": 0, "atoms": [{"atom": "O261", "bonds_angstrom": {"O237": 1.434, "Zn60": 2.078, "Zn57": 2.185, "Ga21": 2.245}, "bond_angles_degrees": [89.7, 95.7, 105.9, 110.3, 114.7, 133.8], "iao_charge": -0.59}, {"atom": "Ga2", "bonds_angstrom": {"O78": 1.851, "O90": 1.855, "O212": 1.865, "O249": 1.919}, "bond_angles_degrees": [90.9, 96.4, 98.1, 103.9, 112.2, 147.0], "iao_charge": 1.06, "iao_charge_in_the_clean_stack": 1.06}, {"atom": "O195", "bonds_angstrom": {"Ga15": 1.935, "Hf143": 2.135, "Hf144": 2.22}, "bond_angles_degrees": [97.9, 100.2, 102.0], "iao_charge": -0.8, "iao_charge_in_the_clean_stack": -0.8}, {"atom": "Zn57", "bonds_angstrom": {"O85": 1.945, "O73": 1.951, "O261": 2.185, "O193": 2.207, "O117": 2.21}, "iao_charge": 1.53, "iao_charge_in_the_clean_stack": 1.52}, {"atom": "O237", "bonds_angstrom": {"O261": 1.434, "Ga15": 2.032, "Hf144": 2.21}, "bond_angles_degrees": [97.5, 116.0, 125.2], "iao_charge": -0.43, "iao_charge_in_the_clean_stack": -0.95}], "new_bonds_angstrom": {"Ga21–O261": 2.25, "Zn57–O117": 2.21, "Zn57–O261": 2.18, "Zn60–O261": 2.08, "O73–Hf164": 2.59, "Hf178–O242": 2.56, "O237–O261": 1.43}, "broken_bonds_angstrom": {"Ga2–O195": 2.61, "Zn57–O237": 2.92}, "largest_move_of_a_host_atom_angstrom": {"within 5 Å": 0.69, "beyond": 0.55}, "localised_orbitals": [{"eV": 0.63, "spin": "both", "filling": 1.0, "share_on_the_near_atoms": 0.66, "largest_shares": {"O261": 0.22, "O85": 0.17, "O237": 0.15, "Zn41": 0.07}}], "included_correction_for_periodic_images_eV": 0.0, "near_atoms_angstrom": {"O261": [0.0, 0.0, 0.0], "O237": [0.94, -0.92, -0.57], "Zn60": [0.65, 1.97, 0.09], "Zn57": [-1.34, -1.21, 1.23], "Ga21": [-1.68, 0.39, -1.44], "O85": [-2.53, -0.17, 0.09], "O82": [1.69, 1.35, -1.62], "Ga15": [2.77, -0.15, -1.02], "O72": [-0.84, 2.46, 1.42], "O227": [-1.56, -1.52, -2.07], "O193": [0.42, -2.26, 2.04], "O213": [-1.92, 2.32, -1.06], "Hf144": [1.64, -2.78, 0.38], "O197": [-0.72, 0.92, -3.08], "O182": [3.25, 0.36, 0.81], "Ga20": [1.09, 0.38, -3.28], "O190": [1.18, -0.11, 3.33], "O73": [-1.94, -0.52, 2.95], "O212": [1.4, -3.0, -1.79], "O195": [3.48, -1.85, -0.44], "O117": [-2.25, -3.1, 1.93], "Hf143": [4.41, -1.35, 1.41], "Ga2": [3.07, -3.69, -2.26], "O249": [3.7, -2.96, -3.92], "O90": [2.3, -5.3, -2.74], "O78": [4.7, -4.34, -1.68]}}, "change of HSE06's formation energy in a cell of twice the area, eV": 0.12, "higher_forms_without_the_electronic_search": {"r²SCAN": [{"eV_higher": 0.23, "net_spin_moment_mu_B": 0, "new_bonds_angstrom": {"Ga12–O261": 2.14, "Ga15–O76": 1.99, "Ga20–O261": 2.13, "Ga21–O261": 2.08, "Zn57–O117": 2.16, "O73–Hf164": 2.68, "Hf178–O242": 2.43, "O237–O261": 1.46}, "broken_bonds_angstrom": {"Ga2–O195": 2.69, "Ga15–O237": 3.08}}, {"eV_higher": 0.29, "net_spin_moment_mu_B": 0, "new_bonds_angstrom": {"Ga12–O261": 2.13, "Ga15–O76": 2.12, "Ga20–O261": 2.06, "Ga21–O261": 2.18, "Zn57–O117": 2.06, "O73–Hf164": 2.62, "Hf178–O242": 2.45, "O237–O261": 1.45}, "broken_bonds_angstrom": {"Ga2–O195": 2.68, "Zn41–O76": 2.32, "Zn57–O237": 3.03}}, {"eV_higher": 0.4, "net_spin_moment_mu_B": 0, "new_bonds_angstrom": {"Zn57–O117": 2.2, "Zn57–O261": 2.01, "O113–O261": 1.48, "Hf144–O261": 2.23, "Hf178–O242": 2.34}, "broken_bonds_angstrom": {"Zn57–O237": 2.82}}, {"eV_higher": 0.66, "net_spin_moment_mu_B": 0, "new_bonds_angstrom": {"Ga12–O261": 2.13, "In23–O261": 2.15, "Zn51–O261": 2.03, "O196–O261": 1.5}, "broken_bonds_angstrom": {"In23–O196": 3.06, "Zn51–O196": 3.17}}, {"eV_higher": 0.78, "net_spin_moment_mu_B": 0, "new_bonds_angstrom": {"Zn51–O113": 2.12, "Zn51–O261": 1.95, "Zn57–O261": 2.29, "O64–Hf173": 2.16, "O89–Hf174": 2.32, "O136–Hf147": 2.81, "O227–O261": 1.48}, "broken_bonds_angstrom": {"Ga21–O227": 2.45, "Zn51–O196": 2.46, "Zn51–O209": 3.58, "O64–Hf180": 2.83, "O89–Hf173": 2.94, "O109–Hf147": 3.16}}, {"eV_higher": 0.86, "net_spin_moment_mu_B": 0, "new_bonds_angstrom": {"Ga11–O195": 2.1, "Ga11–O261": 2.02, "Zn51–O261": 2.07, "O257–O261": 1.52}, "broken_bonds_angstrom": {"Ga2–O91": 2.59, "Ga2–O195": 2.73, "Ga11–O257": 2.86, "In28–O90": 3.04}}, {"eV_higher": 0.92, "net_spin_moment_mu_B": 0, "new_bonds_angstrom": {"Zn51–O261": 1.96, "O64–Hf173": 2.16, "O89–Hf174": 2.31, "O227–O261": 1.49}, "broken_bonds_angstrom": {"Ga21–O227": 2.67, "Zn51–O196": 2.52, "O64–Hf180": 2.87, "O89–Hf173": 2.93, "O109–Hf147": 3.18}}, {"eV_higher": 1.23, "net_spin_moment_mu_B": 2, "new_bonds_angstrom": {"Zn51–O227": 1.98, "Zn51–O261": 1.96, "Zn57–O261": 2.09, "O64–Hf173": 2.17, "O89–Hf174": 2.31, "Hf144–O261": 2.36, "Hf178–O261": 2.14}, "broken_bonds_angstrom": {"Ga21–O227": 3.42, "Zn51–O196": 3.28, "Zn51–O209": 3.74, "Zn57–O193": 2.6, "O89–Hf173": 2.99, "O109–Hf147": 3.05, "O114–Hf161": 2.84}}]}}, {"charge": "−1", "formation_energy_eV": {"HSE06": 3.09, "HISS": 3.4, "r²SCAN": 1.94}, "in_HSE06": {"net_spin_moment_mu_B": 1, "atoms": [{"atom": "O261", "bonds_angstrom": {"Zn51": 1.997, "Zn57": 2.054, "Hf178": 2.114}, "bond_angles_degrees": [110.2, 111.9, 133.8], "iao_charge": -0.73}, {"atom": "Ga3", "bonds_angstrom": {"O95": 1.862, "O80": 1.893, "O105": 2.013, "O249": 2.042, "O78": 2.048}, "iao_charge": 1.03, "iao_charge_in_the_clean_stack": 1.04}, {"atom": "O101", "bonds_angstrom": {"Ga22": 1.825, "Zn42": 2.012, "Zn45": 2.069}, "bond_angles_degrees": [92.1, 100.2, 145.7], "iao_charge": -1.05, "iao_charge_in_the_clean_stack": -0.92}, {"atom": "Ga8", "bonds_angstrom": {"O253": 1.82, "O235": 1.85, "O112": 1.872, "O119": 1.89}, "bond_angles_degrees": [94.1, 105.2, 107.2, 112.1, 117.9, 119.4], "iao_charge": 1.13, "iao_charge_in_the_clean_stack": 1.08}, {"atom": "O211", "bonds_angstrom": {"Ga29": 1.83, "Zn47": 1.959, "In26": 2.124}, "bond_angles_degrees": [90.0, 105.1, 119.1], "iao_charge": -0.95, "iao_charge_in_the_clean_stack": -0.91}, {"atom": "Ga21", "bonds_angstrom": {"O85": 1.774, "O197": 1.847, "O213": 1.884, "O251": 1.887}, "bond_angles_degrees": [84.5, 104.2, 105.1, 109.5, 113.8, 134.7], "iao_charge": 1.03, "iao_charge_in_the_clean_stack": 1.03}, {"atom": "O227", "bonds_angstrom": {"Ga12": 1.826, "Zn51": 1.946, "In26": 2.11}, "bond_angles_degrees": [114.5, 116.8, 126.9], "iao_charge": -0.96, "iao_charge_in_the_clean_stack": -0.8}, {"atom": "In23", "bonds_angstrom": {"O114": 2.021, "O259": 2.093, "O90": 2.148, "O113": 2.156, "O212": 2.195, "O91": 2.314}, "iao_charge": 1.14, "iao_charge_in_the_clean_stack": 1.18}], "new_bonds_angstrom": {"Ga3–O78": 2.05, "Ga4–O196": 2.13, "In28–O90": 2.21, "Zn42–O101": 2.01, "Zn51–O227": 1.95, "Zn51–O261": 2.0, "Zn57–O261": 2.05, "O64–Hf173": 2.11, "O89–Hf174": 2.22, "O136–Hf147": 2.68, "Hf178–O261": 2.11}, "broken_bonds_angstrom": {"Ga3–O101": 2.72, "Ga8–O211": 3.1, "Ga21–O227": 3.89, "In23–O196": 3.46, "Zn42–O112": 3.64, "Zn51–O196": 3.94, "Zn51–O209": 3.5, "O64–Hf180": 2.91, "O89–Hf173": 2.93, "O109–Hf147": 3.19, "O114–Hf161": 3.23}, "largest_move_of_a_host_atom_angstrom": {"within 5 Å": 1.33, "beyond": 1.68}, "hirshfeld_spins": {"O261": 0.69, "O117": 0.2}, "hyperfine_couplings_MHz": [{"atom": "O261", "isotope": "O-17", "isotropic": -65.6, "principal_values": [-297.2, 49.5, 50.8]}, {"atom": "O117", "isotope": "O-17", "isotropic": -66.5, "principal_values": [-138.3, -31.0, -30.2]}, {"atom": "O113", "isotope": "O-17", "isotropic": -7.0, "principal_values": [-24.9, 1.8, 2.0]}, {"atom": "Zn51", "isotope": "Zn-67", "isotropic": -12.3, "principal_values": [-14.1, -13.1, -9.8]}], "localised_orbitals": [{"eV": 3.03, "spin": "down", "filling": 0.0, "share_on_the_near_atoms": 0.93, "largest_shares": {"O261": 0.62, "O117": 0.17}}], "included_correction_for_periodic_images_eV": -0.08, "near_atoms_angstrom": {"O237": [0.9, -0.96, 0.02], "Zn57": [-0.87, -0.82, 0.91], "O85": [-2.03, 0.2, -0.27], "Zn60": [0.67, 2.14, 0.15], "O82": [1.26, 1.31, -1.48], "Ga15": [2.35, -0.21, -0.92], "Ga21": [-1.81, 1.19, -1.73], "O72": [-0.86, 2.53, 1.34], "O261": [-1.49, -2.76, 0.63], "Hf144": [1.65, -2.77, 0.52], "O193": [0.47, -2.36, 2.28], "O182": [3.38, 0.4, 0.64], "O197": [-0.83, 1.0, -3.29], "Ga20": [0.9, 0.3, -3.49], "O190": [1.33, -0.17, 3.44], "O213": [-1.98, 2.97, -1.15], "O212": [1.3, -3.12, -1.75], "O227": [-1.51, -2.63, -2.44], "Ga12": [0.14, -2.83, -3.18], "O259": [1.63, 3.91, -0.44], "O251": [-3.28, 0.74, -2.82], "Zn51": [-1.97, -3.84, -0.98], "O113": [0.5, -4.39, 0.7], "O112": [0.37, -1.36, -4.29], "Hf178": [-0.83, -3.98, 2.22], "In26": [-3.15, -1.58, -3.25], "Ga29": [-2.41, 1.16, -4.59], "O91": [2.93, -4.48, -0.09], "In23": [1.05, -5.23, -1.21], "O114": [-0.96, -5.47, -1.3], "O211": [-2.64, -0.59, -5.06], "O249": [3.58, -2.88, -3.86], "Ga8": [0.0, -1.88, -6.05], "O90": [2.74, -5.18, -2.53], "O95": [-3.65, -3.47, -4.14], "O78": [5.11, -3.99, -2.03], "O105": [-5.28, -1.59, -4.2], "O253": [0.02, -0.35, -7.02], "O119": [-1.4, -3.11, -6.37], "O235": [1.33, -3.06, -6.56], "Zn47": [-4.35, -1.14, -5.85], "Zn42": [3.15, -3.02, -5.95], "Ga3": [5.49, -3.58, -4.0], "O80": [5.07, -5.41, -4.26], "O101": [4.94, -3.59, -6.66], "Zn45": [-4.84, -5.19, -7.14], "Ga22": [4.74, -3.14, -8.42]}}, "higher_forms_without_the_electronic_search": {"r²SCAN": [{"eV_higher": 0.37, "net_spin_moment_mu_B": 1, "new_bonds_angstrom": {"Zn51–O227": 1.98, "Zn51–O261": 1.94, "Zn57–O261": 2.11, "O64–Hf173": 2.17, "O89–Hf174": 2.27, "Hf144–O261": 2.42, "Hf178–O261": 2.15}, "broken_bonds_angstrom": {"Ga21–O227": 3.47, "Zn51–O196": 3.29, "Zn51–O209": 3.67, "O89–Hf173": 2.96, "O109–Hf147": 3.21}}, {"eV_higher": 0.42, "net_spin_moment_mu_B": 1, "new_bonds_angstrom": {"Zn51–O261": 1.98, "Zn57–O261": 2.17, "O64–Hf173": 2.17, "O89–Hf174": 2.23, "Hf178–O261": 2.2}, "broken_bonds_angstrom": {"Zn51–O209": 3.32, "O89–Hf173": 2.96, "O109–Hf147": 3.18}}]}}, {"charge": "−2", "formation_energy_eV": {"HSE06": 4.62, "HISS": 5.46, "r²SCAN": 2.71}, "in_HSE06": {"net_spin_moment_mu_B": 0, "atoms": [{"atom": "O261", "bonds_angstrom": {"Zn51": 1.929, "Zn57": 2.002, "Hf178": 2.096, "Hf144": 2.317}, "bond_angles_degrees": [88.5, 89.1, 111.6, 112.0, 122.7, 127.0], "iao_charge": -1.07}, {"atom": "Ga3", "bonds_angstrom": {"O95": 1.859, "O80": 1.893, "O78": 2.019, "O249": 2.029, "O105": 2.04}, "iao_charge": 1.02, "iao_charge_in_the_clean_stack": 1.04}, {"atom": "O101", "bonds_angstrom": {"Ga22": 1.821, "Zn42": 2.016, "Zn45": 2.07}, "bond_angles_degrees": [92.3, 100.9, 146.2], "iao_charge": -1.05, "iao_charge_in_the_clean_stack": -0.92}, {"atom": "Ga8", "bonds_angstrom": {"O253": 1.819, "O235": 1.851, "O112": 1.87, "O119": 1.89}, "bond_angles_degrees": [94.0, 104.9, 108.1, 112.0, 117.6, 119.7], "iao_charge": 1.13, "iao_charge_in_the_clean_stack": 1.08}, {"atom": "O211", "bonds_angstrom": {"Ga29": 1.827, "Zn47": 1.957, "In26": 2.127}, "bond_angles_degrees": [88.6, 104.8, 121.5], "iao_charge": -0.96, "iao_charge_in_the_clean_stack": -0.91}, {"atom": "Ga21", "bonds_angstrom": {"O85": 1.774, "O197": 1.846, "O213": 1.881, "O251": 1.888}, "bond_angles_degrees": [84.6, 103.8, 106.7, 108.5, 113.2, 133.9], "iao_charge": 1.03, "iao_charge_in_the_clean_stack": 1.03}, {"atom": "O227", "bonds_angstrom": {"Ga12": 1.823, "Zn51": 1.957, "In26": 2.093}, "bond_angles_degrees": [114.0, 116.7, 129.2], "iao_charge": -0.95, "iao_charge_in_the_clean_stack": -0.8}, {"atom": "In23", "bonds_angstrom": {"O114": 2.004, "O259": 2.096, "O90": 2.136, "O212": 2.185, "O113": 2.258, "O91": 2.393}, "iao_charge": 1.12, "iao_charge_in_the_clean_stack": 1.18}], "new_bonds_angstrom": {"Ga3–O78": 2.02, "Ga4–O196": 2.12, "In28–O90": 2.2, "Zn42–O101": 2.02, "Zn51–O227": 1.96, "Zn51–O261": 1.93, "Zn57–O261": 2.0, "O64–Hf173": 2.15, "O89–Hf174": 2.3, "O113–Hf147": 2.43, "Hf144–O261": 2.32, "Hf178–O261": 2.1}, "broken_bonds_angstrom": {"Ga3–O101": 2.73, "Ga8–O211": 3.15, "Ga21–O227": 3.92, "In23–O196": 3.4, "Zn42–O112": 3.64, "Zn51–O196": 3.96, "Zn51–O209": 3.56, "Zn57–O193": 2.6, "O89–Hf173": 3.11, "O109–Hf147": 3.33, "O114–Hf161": 3.23}, "largest_move_of_a_host_atom_angstrom": {"within 5 Å": 1.47, "beyond": 1.67}, "included_correction_for_periodic_images_eV": 0.07, "near_atoms_angstrom": {"O237": [0.93, -0.83, 0.07], "Zn57": [-0.93, -0.92, 0.83], "O85": [-2.08, 0.18, -0.29], "Zn60": [0.67, 2.1, 0.13], "O82": [1.25, 1.33, -1.54], "Ga15": [2.36, -0.18, -0.92], "Ga21": [-1.85, 1.21, -1.72], "O72": [-0.85, 2.5, 1.32], "O261": [-0.84, -2.88, 0.43], "Hf144": [1.47, -2.75, 0.49], "O193": [0.49, -2.43, 2.4], "O182": [3.39, 0.43, 0.64], "O197": [-0.88, 1.04, -3.28], "Ga20": [0.87, 0.36, -3.46], "O190": [1.37, -0.21, 3.45], "O212": [1.23, -3.07, -1.75], "O213": [-2.01, 2.99, -1.14], "O227": [-1.59, -2.62, -2.52], "Ga12": [0.1, -2.77, -3.19], "O259": [1.55, 3.95, -0.47], "Zn51": [-1.92, -3.72, -0.94], "O251": [-3.34, 0.79, -2.81], "O112": [0.35, -1.3, -4.29], "Hf178": [-0.77, -4.04, 2.17], "In26": [-3.22, -1.53, -3.26], "O113": [0.88, -4.71, 0.94], "O91": [2.96, -4.26, -0.24], "Ga29": [-2.46, 1.22, -4.57], "In23": [1.0, -5.19, -1.26], "O114": [-0.99, -5.44, -1.25], "O211": [-2.69, -0.53, -5.06], "O249": [3.56, -2.85, -3.85], "Ga8": [-0.01, -1.85, -6.04], "O90": [2.7, -5.13, -2.57], "O95": [-3.7, -3.4, -4.23], "O78": [5.13, -3.96, -2.04], "O105": [-5.32, -1.53, -4.19], "O253": [0.01, -0.32, -7.03], "O119": [-1.41, -3.08, -6.37], "Zn42": [3.13, -2.98, -5.92], "O235": [1.32, -3.03, -6.55], "Zn47": [-4.38, -1.15, -5.84], "Ga3": [5.46, -3.55, -3.99], "O80": [5.05, -5.38, -4.25], "O101": [4.91, -3.56, -6.66], "Zn45": [-4.86, -5.16, -7.12], "Ga22": [4.72, -3.11, -8.42]}}, "higher_forms_without_the_electronic_search": {"r²SCAN": [{"eV_higher": 0.47, "net_spin_moment_mu_B": 0, "new_bonds_angstrom": {"In23–O79": 2.47, "Zn51–O227": 2.0, "Zn51–O261": 1.91, "Zn57–O261": 2.01, "O64–Hf173": 2.19, "O89–Hf174": 2.31, "O113–Hf147": 2.23, "Hf144–O261": 2.26, "Hf166–O221": 2.55, "Hf178–O261": 2.11}, "broken_bonds_angstrom": {"Ga21–O227": 3.47, "In23–O91": 2.8, "In23–O113": 3.07, "Zn51–O196": 3.47, "Zn51–O209": 3.8, "Zn57–O193": 2.53, "O89–Hf173": 3.12, "O109–Hf147": 3.23, "O114–Hf161": 3.16}}, {"eV_higher": 0.55, "net_spin_moment_mu_B": 0, "new_bonds_angstrom": {"Zn51–O227": 2.0, "Zn51–O261": 1.95, "Zn57–O261": 2.14, "O64–Hf173": 2.19, "O89–Hf174": 2.28, "O113–Hf147": 2.22, "O113–Hf170": 2.07, "Hf144–O261": 2.18, "Hf158–O232": 2.55, "Hf171–O255": 2.4, "Hf178–O261": 2.11}, "broken_bonds_angstrom": {"Ga21–O227": 3.41, "In23–O113": 3.29, "Zn51–O196": 3.4, "Zn51–O209": 3.71, "Zn57–O193": 2.62, "O89–Hf173": 3.16, "O97–Hf178": 2.92, "O113–Hf144": 2.99, "O114–Hf161": 3.15}}, {"eV_higher": 0.72, "net_spin_moment_mu_B": 0, "new_bonds_angstrom": {"Zn51–O261": 1.95, "Zn57–O261": 2.02, "O64–Hf173": 2.21, "O89–Hf174": 2.28, "O113–Hf147": 2.36, "Hf144–O261": 2.42, "Hf178–O261": 2.15}, "broken_bonds_angstrom": {"Zn51–O209": 3.47, "Zn57–O193": 2.5, "O89–Hf173": 3.08, "O109–Hf147": 3.27}}, {"eV_higher": 0.77, "net_spin_moment_mu_B": 0, "new_bonds_angstrom": {"Ga12–O261": 1.95, "In23–O79": 2.29, "Zn51–O261": 1.95, "Zn57–O261": 1.99, "Zn60–O237": 2.01, "O64–Hf173": 2.24, "O89–Hf174": 2.24, "O113–Hf147": 2.29, "Hf144–O261": 2.37}, "broken_bonds_angstrom": {"Ga12–O112": 2.63, "In23–O91": 2.98, "In23–O113": 3.01, "In23–O114": 2.56, "Zn51–O209": 3.38, "Zn57–O237": 2.46, "Zn60–O259": 3.62, "O89–Hf173": 3.04, "O109–Hf147": 3.4}}, {"eV_higher": 0.8, "net_spin_moment_mu_B": 0, "new_bonds_angstrom": {"Zn57–O261": 1.88, "Zn60–O237": 1.96, "O64–Hf173": 2.26, "O89–Hf174": 2.23, "O113–Hf147": 2.33, "Hf144–O261": 2.27, "Hf178–O261": 2.11}, "broken_bonds_angstrom": {"Zn57–O193": 2.67, "Zn57–O237": 2.51, "Zn60–O259": 3.43, "O89–Hf173": 3.02, "O109–Hf147": 3.4}}, {"eV_higher": 0.87, "net_spin_moment_mu_B": 0, "new_bonds_angstrom": {"Ga12–O237": 2.19, "Ga12–O261": 1.94, "In23–O79": 2.45, "Zn51–O261": 2.09, "Zn57–O261": 2.17, "O64–Hf173": 2.2, "O89–Hf174": 2.22, "O113–Hf147": 2.38, "Hf144–O261": 2.73, "Hf178–O261": 2.28}, "broken_bonds_angstrom": {"Ga12–O112": 3.05, "In23–O91": 2.95, "Zn51–O209": 3.06, "O89–Hf173": 3.03, "O109–Hf147": 3.18}}]}}], "charges_tried_and_not_held": {"HSE06": {"+2": "the charge or a change of bonds went elsewhere in the stack"}, "r²SCAN": {"+2": "a hole lay in the stack's own filled states, wholly or in part"}}, "agreement_of_the_functionals": {"formation_energies_of_one_sign": "4 of 4"}, "run_times": ["r²SCAN relaxation in our DFT code, 31 runs (260 to 261 atoms): 227 to 3,580 s each on 16 vCPUs (AMD EPYC, AMD EPYC 9755, Intel Xeon, Intel Xeon 6975P-C, Intel Xeon Platinum 8259CL, Intel Xeon Platinum 8488C).", "search of the defect's forms with the learned potential PET-MAD, 2 runs (261 atoms): 550 to 619 s each on 16 vCPUs (AMD EPYC).", "r²SCAN single point with a search for lower states in our DFT code, 5 runs (260 to 261 atoms): 201 to 457 s each on 32 vCPUs (AMD EPYC, Intel Xeon).", "r²SCAN rough single points on the proposed forms in our DFT code, 8 runs (261 atoms): 156 to 388 s each on 16 vCPUs (AMD EPYC, Intel Xeon).", "relaxations with a learned potential, and not DFT, 8 runs (261 atoms): 11 to 18 s each on one shared H100.", "r²SCAN relaxation in our DFT code, 13 runs (260 to 261 atoms): 16 to 42 s each on one H100.", "r²SCAN single point with a search for lower states in our DFT code, 2 runs (261 atoms): 18 to 24 s each on one H100.", "HSE06 relaxation in our DFT code (260 atoms): 405 s on 32 vCPUs (AMD EPYC).", "HSE06 single point with a search for lower states in our DFT code (260 atoms): 1,134 s on 32 vCPUs (AMD EPYC).", "HSE06 relaxation in our DFT code, 9 runs (261 to 521 atoms): 26 to 295 s each on one H100.", "HSE06 single point with a search for lower states in our DFT code, 7 runs (261 atoms): 63 to 255 s each on one H100.", "HISS single point with a search for lower states in our DFT code, 4 runs (261 atoms): 83 to 96 s each on one H100.", "HISS single point with a search for lower states in our DFT code (260 atoms): 1,857 s on 32 vCPUs (Intel Xeon).", "TASK single point with a search for lower states in our DFT code, 4 runs (261 atoms): 18 to 19 s each on one H100.", "TASK single point with a search for lower states in our DFT code (260 atoms): 219 s on 32 vCPUs (AMD EPYC).", "HSE06 relaxation in our DFT code (520 atoms): 54 s on one H200."]}